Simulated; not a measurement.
{"property": "formation energy and charge levels of a defect in a 2D semiconductor or insulator", "host": "monolayer WS₂ (2H) under 4% biaxial tension", "formula": "WS2", "defect": "Au on a site of S", "symbol": "Au_S", "series": ["Atoms on a site of S, in monolayer WS₂ under 4% biaxial tension, with what is put in changing", "Au_S in monolayer WS₂, with the biaxial strain changing"], "method": "Plane-wave PAW DFT in our DFT code, on a free-standing monolayer that repeats only in its plane, with no symmetry and no vibrations. r²SCAN+rVV10 made 63 rough relaxations in a cell of 48 sites at one k-point, from different sites, remade bonds, random moves and net spins, and from the lowest neutral shapes among 120 relaxations in a learned potential. The search had no starts from the learned potential PET-MAD. In 3,051 other cases its starts gave a neutral form over 0.1 eV (4% of a typical gap) below the other first starts' in 1.0%, and such a form of another defect in 2.4%. That test covered only neutral states. r²SCAN+rVV10 relaxed the lowest few at each charge in the main cell of 108 sites at Γ, and HSE06, which has no dispersion here, relaxed the lowest few of those, and each charge's shape at the next. r²SCAN+rVV10 also tried HSE06's lowest. rev-vdW-DF2 relaxed only r²SCAN+rVV10's lowest, or failing that HSE06's. Each of these three functionals has its own lattice, which is strained and held. Forces were brought under 0.025 eV/Å. The charges from −2 to +2 were tried. The screened hybrid is a single point on HSE06's structure. It is r²SCAN with a share of exact exchange that follows the sheet's calculated screening, from 6% at short range to 100% at long range. Spin–orbit coupling is only in the values that name it, which are single points with any moment along the normal. Each listed charge's lowest state in the main cell was tested by our DFT code's search for lower electronic states. A charged cell is corrected to a lone defect by our own form of the dielectric-slab correction (after Komsa and others, Phys. Rev. X 4, 031044), with r²SCAN+rVV10's static polarisabilities and the far atoms' potentials.", "lab_check_and_known_error": "This kind missed its lab check for levels, sites and ionisation energies, and passed it for the type of doping. The levels were measured by tunnelling in Mo and W dichalcogenides on substrates, while these sheets are free, and are themselves uncertain by 0.1 to 0.35 eV. With spin–orbit shifts added, HSE06's one-electron levels missed 21 measured depths by 0.30 eV on average (14% of the gap, against a mark of 10%), mostly by being shallower, and ordered 87% of clearly different pairs rightly. Its charge transition levels missed 12 by 0.29 eV (15%), the screened hybrid's by 0.27 (14%), and both ordered only 55% rightly. HSE06 had the measured type of doping in 24 of 26 cases, and the site, shape or spin in 10 of 14, some of them measured on thicker crystals, and two hosts' ionisation energies missed by 3% on average. Before doubtful measurements were set aside those were 25 of 29, 10 of 15 and, for three hosts, 6%. No formation energy was checked against a measurement. In r²SCAN+rVV10, and mostly in Mo and W dichalcogenides, a cell about twice as large moved formation energies and levels by 0.02 eV on average (under 1% of the mean energy or gap), though a shallow carrier's can move by 0.2. In that functional VASP repeated 49 formation energies to 0.02 eV on average (0.7% of their mean size), and 99 levels to under 0.01 eV (0.3% of the gap). In 59 cases from across this kind, a search with three times the starts found an HSE06 state that was over 0.1 eV lower (4% of a typical gap) at 10 of 195 charges, by up to 0.85 eV, though at none in a Mo or W dichalcogenide.", "definitions": "A defect counts as named while its guests stay near their sites and no other atom leaves its own by most of a bond. Other defects of the same atoms, such as swaps, weren't searched in full. Charge transition levels are thermodynamic, between the lowest shapes and spins found at each charge, and include the weakly screened energy of charging a sheet in vacuum. Of the band gaps, only the screened hybrid's and G₀W₀'s have that energy too, so a level just beyond another method's edge (a negative depth) can be inside a free sheet's gap. The screened hybrid's depths can be a few tenths of an eV too large, as its gap is mostly wider than G₀W₀'s and lacks spin–orbit coupling. A substrate or a dielectric would narrow the gap, and make donors and acceptors shallower. A carrier spreads over the cell if its mean weight on the outer half of the atoms is over 60% of that on all. A charge that is only such a carrier isn't counted, and a method that doesn't hold a charge has no value for its levels. A defect that is positive at mid-gap acts as a donor, and one that is negative as an acceptor, while a neutral one may still be a deep trap. There two charges are given where a level lies within 0.1 eV, and a neutral defect's spread carrier counts as given up. The screening length is 2π times the in-plane polarisability. One-electron levels are Kohn–Sham eigenvalues above that method's valence band, aligned by the far atoms with no charge correction. They're among the ten bands on either side of the last filled one, less those that spread over the cell. Without spin or spin–orbit coupling each holds two electrons. HSE06's solid reservoirs have r²SCAN+rVV10's cells, which are scaled to its own minimum unless they hold layers, chains or molecules. In a limit that is rich in one of the host's elements, the monolayer sets the other's, and no further compound is considered. A method in which the monolayer is unstable against its elements has no such limits. Heights count from the bent sheet, and nearest atoms are in Å from the defect's middle, with z along the normal. Moments are Hirshfeld's. A small v is a vacancy.", "notes": ["At the charge +2, r²SCAN+rVV10 didn't hold a further hole at the defect.", "At the charge -2, HSE06 didn't hold a further electron at the defect.", "In HSE06 the charge -1 is stable over less than 0.15 eV, which is within the method's error."], "host_values": {"lattice_constants_Å": {"HSE06": [3.285], "r²SCAN+rVV10": [3.297], "rev-vdW-DF2": [3.3]}, "bonds_in_HSE06_Å": {"W–S": [2.43]}, "band_gap_eV": {"HSE06": 1.38, "screened hybrid": 1.91, "r²SCAN+rVV10": 1.02, "rev-vdW-DF2": 1.01, "r²SCAN+rVV10 with spin–orbit coupling": 0.99}, "valence_band_from_the_vacuum_eV": {"HSE06": -5.89, "screened hybrid": -6.17, "r²SCAN+rVV10": -5.69, "rev-vdW-DF2": -5.74, "r²SCAN+rVV10 with spin–orbit coupling": -5.67}, "static_screening_length_in_r²SCAN+rVV10_Å": 41.2, "formation_energy_eV_per_formula_unit": {"HSE06": -2.58, "r²SCAN+rVV10": -2.39, "rev-vdW-DF2": -2.34}}, "formation_energy_when_neutral_eV": {"from fcc Au and α-S": {"HSE06": 3.72, "r²SCAN+rVV10": 3.85, "rev-vdW-DF2": 3.6}, "on the two limits": "They are lower bounds, since a guest's own compounds with the host's elements may form first, which can raise them by several eV.", "W-rich, with Au from fcc Au": {"HSE06": 2.43, "r²SCAN+rVV10": 2.66, "rev-vdW-DF2": 2.43}, "S-rich, with Au from fcc Au": {"HSE06": 3.72, "r²SCAN+rVV10": 3.85, "rev-vdW-DF2": 3.6}}, "charge_with_the_Fermi_level_at_mid_gap": {"HSE06": "0", "screened hybrid": "0", "r²SCAN+rVV10": "0", "rev-vdW-DF2": "0"}, "charges_stable_within_the_gap": {"HSE06": [1, 0, -1], "screened hybrid": [1, 0, -1]}, "charge_transition_levels": [{"transition": "(+1/0)", "from_the_vacuum_eV": {"HSE06": -5.43, "screened hybrid": -5.44, "r²SCAN+rVV10": -5.44, "rev-vdW-DF2": -5.46, "r²SCAN+rVV10 with spin–orbit coupling": -5.45}, "above_the_valence_band_eV": {"HSE06": 0.45, "screened hybrid": 0.73, "r²SCAN+rVV10": 0.25, "rev-vdW-DF2": 0.27, "r²SCAN+rVV10 with spin–orbit coupling": 0.23}, "below_the_conduction_band_eV": {"HSE06": 0.93, "screened hybrid": 1.18, "r²SCAN+rVV10": 0.76, "rev-vdW-DF2": 0.73, "r²SCAN+rVV10 with spin–orbit coupling": 0.76}}, {"transition": "(0/-1)", "from_the_vacuum_eV": {"HSE06": -4.53, "screened hybrid": -4.53, "r²SCAN+rVV10": -4.56, "rev-vdW-DF2": -4.57, "r²SCAN+rVV10 with spin–orbit coupling": -4.57}, "above_the_valence_band_eV": {"HSE06": 1.36, "screened hybrid": 1.64, "r²SCAN+rVV10": 1.13, "rev-vdW-DF2": 1.17, "r²SCAN+rVV10 with spin–orbit coupling": 1.11}, "below_the_conduction_band_eV": {"HSE06": 0.02, "screened hybrid": 0.27, "r²SCAN+rVV10": -0.11, "rev-vdW-DF2": -0.16, "r²SCAN+rVV10 with spin–orbit coupling": -0.12}}], "agreement_of_the_methods": "HSE06, r²SCAN+rVV10 and rev-vdW-DF2 agree on the sign of the formation energy from the elements, and span 0.25 eV, or 6% of the largest. HSE06, screened hybrid, r²SCAN+rVV10 and rev-vdW-DF2 agree on its charge at mid-gap. From the vacuum, the 4 functionals' (+1/0) levels span 0.03 eV, or 2% of HSE06's gap. From the vacuum, the 4 functionals' (0/-1) levels span 0.04 eV, or 3% of HSE06's gap.", "states": [{"charge": 1, "method": "HSE06", "net_spin_μB": 0, "structure": "One Au lies 0.43 Å outwards from a site of S, with 3 W at 2.75 Å.", "Bader_charges_e": ["Au -0.21"], "one_electron_levels_in_the_gap_eV": {"HSE06": ["1.06 (×2): empty, 62% on W, 25% on S, 12% on Au"], "r²SCAN+rVV10 with spin–orbit coupling": ["0.58 (×2): empty", "0.65 (×2): empty"]}, "charge_correction_eV": 0.78, "nearest_atoms": ["Au 0.00 0.00 1.95", "W 0.00 -1.94 0.00", "W 1.68 0.97 0.00", "W -1.68 0.97 0.00", "S 0.00 0.00 -1.43", "S 1.64 -2.85 1.52", "S 3.29 0.00 1.52", "S 1.64 2.84 1.52", "S -3.29 0.00 1.52", "S -1.64 -2.85 1.52", "S -1.64 2.85 1.52"]}, {"charge": 0, "method": "HSE06", "net_spin_μB": 1, "structure": "One Au lies 0.38 Å outwards from a site of S, with 3 W at 2.71 and 2.75 (×2) Å.", "largest_moments_μB": ["W 0.40", "W 0.36", "Au 0.12", "W -0.06"], "Bader_charges_e": ["Au -0.27"], "one_electron_levels_in_the_gap_eV": {"HSE06": ["0.54: up, filled, 61% on W, 26% on S, 13% on Au", "1.22: up, empty, 69% on W, 22% on S, 9% on Au"], "r²SCAN+rVV10 with spin–orbit coupling": ["0.54: filled", "0.80: empty", "0.88: empty", "0.97: empty"]}, "nearest_atoms": ["Au 0.00 0.00 1.91", "W 0.00 -1.95 0.02", "W -1.74 0.92 -0.01", "W 1.74 0.93 -0.02", "S 0.00 -0.01 -1.43", "S -1.66 2.80 1.52", "S 1.65 -2.86 1.53", "S 1.66 2.80 1.51", "S -1.65 -2.87 1.53", "S 3.32 -0.03 1.53", "S -3.32 -0.04 1.53"]}, {"charge": -1, "method": "HSE06", "net_spin_μB": 2, "structure": "One Au lies 0.32 Å outwards from a site of S, with 3 W at 2.73 Å.", "largest_moments_μB": ["W 0.50", "W 0.50", "W 0.50", "Au 0.23", "W -0.07", "W -0.07", "W -0.07"], "Bader_charges_e": ["Au -0.33"], "one_electron_levels_in_the_gap_eV": {"HSE06": ["0.73 (×2): up, filled, 63% on W, 24% on S, 13% on Au"], "r²SCAN+rVV10 with spin–orbit coupling": ["0.68: filled", "0.71: filled"]}, "charge_correction_eV": 0.67, "nearest_atoms": ["Au 0.00 0.00 1.85", "W 0.00 -2.00 -0.02", "W -1.73 1.00 -0.02", "W 1.73 1.00 -0.02", "S 0.00 0.00 -1.42", "S -1.66 2.86 1.52", "S 1.65 -2.86 1.52", "S 3.30 0.00 1.52", "S 1.65 2.86 1.52", "S -3.31 0.00 1.52", "S -1.65 -2.86 1.52"], "next_states_found": [{"higher_by_eV": {"HSE06": 0.14}, "net_spin_μB": 0, "structure": "One Au lies 0.32 Å outwards from a site of S, with 3 W at 2.70 and 2.75 (×2) Å. Its moments are opposed (a broken-symmetry state), so this isn't a true gap between multiplets."}]}], "run_times": ["r²SCAN+rVV10 single point in our DFT code (48 atoms): 14 s on 4 vCPUs (AMD EPYC).", "r²SCAN+rVV10 rough relaxations of the search, up to eight in turn, in our DFT code, 17 runs (48 atoms): 50 to 1,717 s each on 4 vCPUs (AMD EPYC 9755).", "relaxations with a learned potential, and not DFT (48 atoms): 5 s on one shared H100.", "r²SCAN+rVV10 single point in our DFT code, 5 runs (108 atoms): 31 to 129 s each on 16 vCPUs (AMD EPYC, AMD EPYC 9755, Intel Xeon).", "r²SCAN+rVV10 relaxation in our DFT code, 9 runs (108 atoms): 86 to 244 s each on 16 vCPUs (AMD EPYC 9755, Intel Xeon 6975P-C).", "HSE06 single point in our DFT code (108 atoms): 100 s on 16 vCPUs (AMD EPYC).", "HSE06 relaxation in our DFT code, 5 runs (108 atoms): 13 to 24 s each on one H100.", "HSE06 search for a lower electronic state in our DFT code, 3 runs (108 atoms): 32 to 37 s each on one H100.", "r²SCAN+rVV10 search for a lower electronic state in our DFT code, 4 runs (108 atoms): 374 to 931 s each on 16 vCPUs (AMD EPYC 9755).", "screened hybrid single point in our DFT code (108 atoms): 735 s on 16 vCPUs (AMD EPYC).", "screened hybrid single point with a search for a lower electronic state in our DFT code, 3 runs (108 atoms): 34 to 102 s each on one H100.", "rev-vdW-DF2 single point in our DFT code (108 atoms): 43 s on 16 vCPUs (Intel Xeon).", "rev-vdW-DF2 relaxation with a search for a lower electronic state in our DFT code, 3 runs (108 atoms): 89 to 290 s each on 16 vCPUs (AMD EPYC 9755).", "r²SCAN+rVV10 spin–orbit single point in our DFT code (108 atoms): 14 s on one H100.", "r²SCAN+rVV10 spin–orbit single point with a search for a lower electronic state in our DFT code, 3 runs (108 atoms): 23 to 34 s each on one H100."]}